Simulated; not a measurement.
{"formula": "HoFeO3", "space_group": "Pnma", "property": "relaxed structure and ground state", "method": {"name": "revPBE+D3", "program": "our DFT code", "in_general": "The crystal is relaxed with density functional theory in our DFT code, a plane-wave PAW code, using revPBE+D3, with spin. That is revPBE, a GGA functional, with the D3(BJ) correction for dispersion forces. DFT starts from a learned potential's guess (PET-MAD or PET-OMat) where that lies near the starting structure, and from the starting structure too where the guess goes far. A few collinear magnetic orders are tried wherever a moment survives, and the relaxation keeps the starting symmetry unless such an order lowers it. All this is at 0 K, for perfectly ordered crystals, without zero-point energy, spin–orbit coupling or a Hubbard U.", "caveats": ["Holding 4f in the core can leave false steps in formation energy against La and Lu, which keep it in the valence. We haven't measured them in revPBE+D3. A frozen 4f shell overstates the lanthanides' contraction. In our r²SCAN tests against measured cells, insulators' volumes were typically 2% too large with Pr or Nd and 1 to 2% too small with Dy to Tm, against 0.5% too large with Y, La or Lu.", "Our PAW files hold the 4f electrons of Ho in the core, as those of a trivalent ion, so its 4f moments and levels are left out unless a method treats that shell by name."]}, "notes": ["Ho is calculated as trivalent, with its 4f electrons held in the core, so their moment and levels are left out. Its PAW file is pslibrary's, regenerated by Quantum ESPRESSO 7.5's atomic code with an added f projector that was set by agreement with VASP.", "Holding 4f in the core can leave false steps in formation energy against La and Lu, which keep it in the valence. We haven't measured them in revPBE+D3. A frozen 4f shell overstates the lanthanides' contraction. In our r²SCAN tests against measured cells, insulators' volumes were typically 2% too large with Pr or Nd and 1 to 2% too small with Dy to Tm, against 0.5% too large with Y, La or Lu."], "structure": {"cell": {"a": 5.625, "b": 7.584, "c": 5.236}, "sites": [["Ho", "4c", 0.0742, 0.25, 0.4783], ["Fe", "4a", 0, 0, 0], ["O", "4c", 0.4589, 0.25, 0.6167], ["O", "8d", 0.1929, 0.5591, 0.6903]], "relaxed_in": "revPBE+D3", "starting_structure": "a measured one from the Crystallography Open Database", "before_relaxation": {"space_group": "Pnma", "cell": {"a": 5.591, "b": 7.602, "c": 5.278}, "sites": [["Ho", "4c", 0.068, 0.25, 0.4822], ["Fe", "4a", 0, 0, 0], ["O", "4c", 0.4605, 0.25, 0.6091], ["O", "8d", 0.1948, 0.556, 0.6924]]}}, "values": {"volume_Å3_per_atom": 11.17, "density_g_per_cm3": 7.99, "formation_energy_eV_per_atom": -2.428, "band_gap_eV": 0.62, "least_direct_gap_eV": 0.62, "magnetic_order_without_4f_moments": "antiferromagnetic", "net_spin_moment_without_4f_moments_μB_per_formula_unit": 0.0, "largest_atomic_spin_moment_without_4f_moments_μB": 3.54}, "measured": ["Measured at an unlisted temperature: a = 5.591 Å, b = 7.602 Å and c = 5.278 Å (Marezio et al., Acta Crystallographica B 26, 2008, 1970; COD 2107086). The relaxed volume is 0.4% smaller. In the measured cell, the relaxed fractional coordinates put every atom within 0.05 Å of its measured place."], "notes_on_the_results": {"notes": ["Relaxed HoFeO₃: space group Pnma, 20 atoms in the primitive cell, 11.17 Å³ per atom, 7.99 g/cm³", "Neighbours: Ho has 8 O at 2.22 to 2.68 Å [1 more O at 3.18 Å]. Fe has 6 O (2 at 2.00, 2 at 2.01 and 2 at 2.04 Å) [FeO₆ octahedron]. O1 has 2 Fe at 2.01 Å (142° apart) and 2 Ho at 2.22 and 2.28 Å. O2 has 2 Fe at 2.00 and 2.04 Å (143° apart) and 3 Ho (1 at 2.27, 1 at 2.47 and 1 at 2.68 Å). The shortest Ho–Fe distance is 3.06 Å, Ho–Ho 3.69 Å and Fe–Fe 3.79 Å.", "Formation energy: −2.428 eV per atom, from hcp Ho (space group P6_3/mmc), ferromagnetic bcc Fe (space group Im-3m) and O₂ molecules.", "Magnetism: antiferromagnetic, with no net moment. Spins are opposed in all of the Fe–Fe pairs at 3.79 Å and in all at 3.84 Å. The spins form alternating (110) layers, 2.3 Å apart. The pairs that O bridges at over 140° are Fe–O–Fe at 3.79 Å (142°) and 3.84 Å (143°), all opposed. The moments within atomic spheres, whose radii are about 0.4 of each atom's shortest bond and so grow with it, are Fe ±3.54 μB. Ho's 4f moment is left out, since its 4f electrons are held in the core.", "This is the lowest state found from 30 collinear starts. On one structure close to the final one, rougher runs with fewer k-points give the states these energies in meV per Fe, by the share of Fe–Fe pairs that are opposed: this order (all at 3.79 Å and all at 3.84 Å), −252; none at 3.79 Å and all at 3.84 Å, −157; half at 3.79 Å and half at 3.84 Å, −95; none at 3.79 Å and half at 3.84 Å, −70; parallel, 0. With each relaxed and with the full k-points, this state lies 199 meV per Fe below parallel spins. The list leaves out further states, from −59 up. In the list, the states at −157, −70 and 0 are metals.", "Band gap (revPBE+D3): 0.62 eV, direct, at the zone-boundary point k = (0, 0.5, 0.5). Here k is in the reciprocal axes of the conventional cell."]}, "run_times": {"this_calculation": ["The learned potential PET-OMat, first guess at the structure, which DFT may not use (20 atoms): 7 s on 4 vCPUs (AMD EPYC).", "Our DFT code, revPBE+D3 single point, 22 runs (20 atoms): from 5 s (96 k-points, light settings) to 46 s (96 k-points, spin-polarised, light settings) on 4 vCPUs, summing to 8.7 min.", "Our DFT code, revPBE+D3 single point, 19 runs (spin-polarised): from 9 s (40 atoms, 36 k-points, light settings) to 25 s (40 atoms, 48 k-points, light settings) on 16 vCPUs, summing to 5.0 min.", "Our DFT code, revPBE+D3 relaxation, 6 runs (20 atoms, spin-polarised): from 60 s (96 k-points, 8 steps) to 4.7 min (200 k-points, 9 steps) on 16 vCPUs, summing to 15 min.", "Our DFT code, revPBE+D3 single point with band energies, 2 runs (20 atoms, 180 k-points, spin-polarised): 14 s (bands at 38 k-points) and 32 s (bands at 166 k-points) on 16 vCPUs (AMD EPYC).", "s-dftd3, D3 dispersion energies at several volumes (20 atoms): 1 s on 4 vCPUs (Intel Xeon).", "Together these used 6.2 vCPU-hours."]}}